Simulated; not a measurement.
{"formula": "UB12", "space_group": "Fm-3m", "property": "surface energy and work function", "of": {"face": "(1 1 0)", "terminations": ["5 B, with 5 B at 0.87 Å beneath it as cut", "UB2, with 5 B at 0.88 Å beneath it as cut"]}, "method": {"name": "r²SCAN on a slab", "program": "dft"}, "notes": ["The slab's two sides differ, so its energy and stress are their means, and any pair of numbers is in the order of the terminations.", "The slab is bare and stoichiometric. A learned potential (PET-OMat) chose its cut and starting positions, from which r²SCAN relaxed it, with its middle held.", "The values leave out spin–orbit coupling.", "The remaining notes are on the crystal's structure and ground state.", "A partly filled 5f shell has several states in r²SCAN, and a calculation can end in one that is up to 0.1 eV per atom above the lowest, with another gap and another ranking of the magnetic orders. In our tests, r²SCAN's volumes for metals with moments on uranium ran from 4% too small to 7% too large.", "DFT can miss strong correlation in the 5f bands of uranium, so the real states at the Fermi level may be quite different."], "caution": "Some of these results are doubtful; see the notes after them.", "structure": {"cell": {"a": 7.449}, "sites": [["U", "4a", 0, 0, 0], ["B", "48i", 0.5, 0.1696, 0.1696]], "relaxed_in": "r²SCAN", "starting_structure": "a measured one from the Crystallography Open Database", "slab": {"atoms": 104, "thickness_A": 10.5, "surface_cell": {"a": 9.12, "b": 9.12, "gamma": 70.5}}}, "values": {"mean_surface_energy_J_per_m2": null, "work_function_eV": null}, "ground_state": {"method": "r²SCAN", "program": "dft", "energy_above_hull_meV_per_atom": 0, "magnetic_order": "antiferromagnetic"}, "notes_on_the_results": {"notes": ["Those differ slightly, which adds to the error of any difference between the runs, and can by itself fail a check.", "The slab, or the cell that it's set against, may not have kept the crystal's state of spins and orbitals. So its figures are unreliable, and none is given as a value.", "The cut breaks 35.7 U–B (2.77 Å) and 22.9 B–B (1.69 to 1.79 Å) bonds per nm², for the two new faces together.", "The remaining notes are on the crystal's structure and ground state.", "The ground state's moments on uranium are the spins alone, without the orbital moments that spin–orbit coupling brings. The real moments on uranium, and their order, may be quite different, and in many such metals they vanish.", "Only some starts reach its moments, and DFT often gives such a metal moments that the real one lacks, so this one's may not be real.", "Spin–orbit coupling takes the ground state's density of states at the Fermi level from 0.24 to 0.30 per eV per atom.", "Spin–orbit coupling takes the ground state's largest spin moment from 0.92 to 0.44 μB."], "on_the_method": {"known_error": "None applies, since it gives no value."}}, "run_times": {"this_property": ["The learned potential PET-OMat, first guess at the structure, which DFT may not use (26 atoms): 12 s on 4 vCPUs (AMD EPYC).", "The learned potential PET-OMat, screening and relaxations of candidate slabs, 5 runs: from 10 s (at most 96 atoms) to 5.0 min (at most 200 atoms, 3 faces) on 16 vCPUs (AMD EPYC), summing to 13 min.", "r²SCAN relaxation in a fixed cell, 5 runs (spin-polarised, cell with vacuum): from 51 s (52 atoms, 49 k-points, 6 steps) to 20 min (104 atoms, 16 k-points, 15 steps) on 16 vCPUs, summing to 35 min.", "r²SCAN single point, 5 runs (spin-polarised): from 44 s (52 atoms, 121 k-points, cell with vacuum) to 3.1 min (78 atoms, 66 k-points, cell with vacuum) on 16 vCPUs (AMD EPYC), summing to 9.8 min.", "r²SCAN single point (26 atoms, 968 k-points, spin-polarised): 4.1 min on 4 vCPUs (Intel Xeon Platinum 8488C).", "r²SCAN single point, 2 runs (104 atoms, 36 k-points, spin-polarised, cell with vacuum): 40 to 51 min each on 16 vCPUs (AMD EPYC).", "Together these used 40 vCPU-hours.", "These runs were for 5 cuts of its faces together."]}}